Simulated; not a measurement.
{"formula": "Y2Pt7Al12", "space_group": "P-6", "property": "Bader charges", "method": {"name": "r²SCAN, with Bader's analysis of the density", "program": "our DFT code", "known_error": "In our tests on over 100 crystals, our DFT code's and VASP's mean charges of an element differed by 0.01 e in the median, and by about 0.3 e at most, in perchlorates, where our DFT code's match a calculation with all the electrons."}, "notes": ["Sites are numbered by element in the order of the structure's list, and are given only where an element's atoms differ by 0.05 e or more.", "A Bader charge is not an oxidation state: in a salt it's usually smaller, and in an alloy it also counts how the atoms share the space.", "Our own script averages the atoms' charges, and gives any maximum of the density on a bond between two like atoms of a non-metal or metalloid to those atoms.", "Electrons between the atoms, as in an electride, count as an atom's unless the density has a maximum there.", "The values leave out spin–orbit coupling."], "values": {"mean_charges_e": {"Y": 1.79, "Pt": -3.76, "Al": 1.9}, "charges_of_unlike_sites_e": {"Pt1": -3.24, "Pt2": -3.53, "Pt3": -4.17, "Al1": 1.81, "Al2": 2.0, "Al3": 1.9, "Al4": 1.87}, "mean_basin_volumes_Å3": {"Y": 15.8, "Pt": 34.0, "Al": 6.7}}, "structure": {"cell": {"a": 9.883, "c": 4.146}, "sites": [["Y", "1a", 0, 0, 0], ["Y", "1d", "1/3", "2/3", 0.5], ["Pt", "1e", "2/3", "1/3", 0], ["Pt", "3j", 0.0338, 0.4553, 0], ["Pt", "3k", 0.243, 0.2291, 0.5], ["Al", "3j", 0.1396, 0.7528, 0], ["Al", "3j", 0.375, 0.1976, 0], ["Al", "3k", 0.0232, 0.2841, 0.5], ["Al", "3k", 0.5358, 0.415, 0.5]], "relaxed_in": "r²SCAN", "starting_structure": "a calculated one from the Alexandria database"}, "ground_state": {"method": "r²SCAN", "program": "our DFT code", "energy_above_hull_meV_per_atom": 22, "magnetic_order": "none"}, "run_times": {"this_property": ["Our DFT code, r²SCAN single point with Bader charges (21 atoms, 300 k-points): 30 s on 16 vCPUs (AMD EPYC)."]}}